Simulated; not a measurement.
{"formula": "TiNb6Mo", "space_group": "Cmmm", "property": "Bader charges", "method": {"name": "r²SCAN, with Bader's analysis of the density", "program": "our DFT code", "known_error": "In our tests on over 100 crystals, our DFT code's and VASP's mean charges of an element differed by 0.01 e in the median, and by about 0.3 e at most, in perchlorates, where our DFT code's match a calculation with all the electrons."}, "notes": ["Sites are numbered by element in the order of the structure's list, and are given only where an element's atoms differ by 0.05 e or more.", "A Bader charge is not an oxidation state: in a salt it's usually smaller, and in an alloy it also counts how the atoms share the space.", "Our own script averages the atoms' charges, and gives any maximum of the density on a bond between two like atoms of a non-metal or metalloid to those atoms.", "Electrons between the atoms, as in an electride, count as an atom's unless the density has a maximum there."], "caution": "The crystal's structure or ground state is in some doubt; see the notes after the results.", "structure": {"cell": {"a": 6.588, "b": 9.237, "c": 4.615}, "sites": [["Ti", "2a", 0, 0, 0], ["Nb", "4e", 0.25, 0.25, 0], ["Nb", "4h", 0.2622, 0, 0.5], ["Nb", "4j", 0, 0.2423, 0.5], ["Mo", "2b", 0.5, 0, 0]], "relaxed_in": "r²SCAN", "starting_structure": "a calculated one from the Alexandria database"}, "values": {"mean_charges_e": {"Ti": 0.95, "Nb": -0.01, "Mo": -0.87}, "charges_of_unlike_sites_e": {"Nb1": 0.0, "Nb2": 0.05, "Nb3": -0.09}, "mean_basin_volumes_Å3": {"Ti": 11.8, "Nb": 18.1, "Mo": 20.3}}, "ground_state": {"method": "r²SCAN", "program": "our DFT code", "energy_above_hull_meV_per_atom": 19, "magnetic_order": "antiferromagnetic", "kind_of_order_is_decided_in_this_method": false}, "notes_on_the_results": {"notes": ["The remaining notes are on the crystal's structure and ground state.", "The magnetic order is undecided, since the lowest states are too close to rank with confidence. DFT often gives a metal weak moments that the real one lacks, so this one's may not be real."]}, "run_times": {"this_property": ["Our DFT code, r²SCAN single point with Bader charges (16 atoms, 360 k-points, spin-polarised): 72 s on 16 vCPUs (Intel Xeon)."]}}